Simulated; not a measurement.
{"property": "hyperfine couplings of a paramagnetic defect, as ESR and ENDOR would see them", "host": "monoclinic HfO₂", "formula": "HfO2", "defect": "Lu on a site of Hf next to Sn on a site of Hf", "symbol": "Lu_Hf–Sn_Hf", "charge": 0, "spin_S": "1/2", "method": "Every coupling is calculated by DFT, and not measured, in the plane-wave PAW program VASP 6.6.1 (a patched build), with the tensors as in Szász, Hornos, Marsman and Gali (Phys. Rev. B 88, 075202). Each is under its method's name: the screened hybrid HSE06; DD-PBE0, an unscreened hybrid with a share of 1/ε∞ = 0.22 of exact exchange (with ε∞ from r²SCAN in our DFT code); the meta-GGA r²SCAN; or the GGA PBEsol. With less exact exchange a trapped carrier tends to spread further. The cell has 144 sites, on r²SCAN's lattice from our DFT code, with the Γ point alone, a cutoff of 400 eV and the PAW files Hf_sv, Lu, O and Sn_d_GW. The starting structure and the spin came from an earlier search over sites, shapes and spins, in r²SCAN and HSE06 in our DFT code. HSE06 relaxed it at that spin, aiming at forces under 0.05 eV/Å. Each method was then made self-consistent at that one structure and spin, from HSE06's orbitals. The contact term includes VASP's perturbative term for the core's polarisation at O, which VASP finds with a GGA's potential in every method. It leaves out the frozen core's polarisation at Hf, Lu and Sn. No quadrupole coupling is given for Lu and Hf, as the field gradient there depends too much on the PAW file or on spin–orbit coupling. The calculation is scalar-relativistic, with no spin–orbit coupling, and so has no g shift and no orbital term. It has no vibrations either. Nuclear spins, moments and abundances are from EasySpin's table, after Stone (IAEA INDC(NDS)-0658 and 0650).", "lab_check": "For nuclei other than transition-metal guests' own, the method passed its check against 73 measured couplings of 45 centres: HSE06's median error in a coupling's size was 7%, with 65 within 30%. DD-PBE0's was 7%, r²SCAN's 10% and PBEsol's 19%. HSE06's median error in 16 measured quadrupole couplings' sizes was 8%, and 58 of 71 centres had the point group of their source's model. Signs weren't checked, and many of the measured values were read from abstracts or from others' tables. Another 8 measured centres have no finished calculation.", "known_error": "In tests in HSE06 on a few centres, the largest coupling of the atom with the most spin changed by up to 7% in a cell twice as large (5 centres, in SiC, AlN, Si₃N₄ and HfO₂), by up to 3% with a higher cutoff and finer grids (9 centres), and by under 1% when relaxed further (10). In the first two of those tests, weaker couplings changed by up to 11% and 6%. All of those were at the Γ point. For five more centres in smaller cells of InGaZnO₄, In₂O₃ and ZnO, three of them at a mean-value point, the higher cutoff and finer grids changed none by over 4%. In narrower gaps the spin reaches further, and the errors are larger: for Se⁺ in Si, in PBEsol, 512 sites on a mesh changed the nearest Si's coupling by about 20%, and a weaker one by over a factor of two. Each PAW file was tested on a few small radicals or free ions, against all-electron X2C in PySCF in the same functional, with the coupling's operator by our own code. Each isotope below has VASP's error in a for the worst test with s-like spin, and for the worst with pure p or d spin, whose a comes from polarisation alone, where there was such a test. Those errors are percentages of the all-electron HSE06 value, and a positive one lies on the side away from zero. With p or d spin, much of r²SCAN's and PBEsol's difference from HSE06 in a is this error in the core's treatment, so b and the atoms' spins compare the functionals more fairly. The field gradients weren't tested in that way. Quadrupole couplings of B, Zn, Ga, Ge and In may be somewhat off. Searching 61 defects again, with three times the random moves, found a lower state at 7 of their 183 stable charges (4%).", "definitions": "Couplings are for H = S·A·I, with the state's whole spin S, and include the sign of the isotope's magnetic moment. The isotropic part a is the contact term. The axial part b is half of the dipolar principal value of largest size, so an axial tensor has a + 2b along its axis and a − b across it. At g = 2, 28.0 MHz splits a line by 1 mT. Vzz is the electric field gradient's principal value of largest size, and η is |Vxx − Vyy|/|Vzz|. In the methods other than HSE06, b and Vzz are from the principal values whose axes lie nearest to HSE06's. An atom's spin is the net spin, in electrons, of all the space that is nearer to it than to any other atom, so a vacancy's is shared among its neighbours. The parts by angular momentum are those within its PAW sphere, which misses much of a diffuse orbital and can take in some of a neighbour's. Places are in Å from the defect's middle. They and the axes are in the Cartesian frame of the primitive cell below. A small v is a vacancy.", "structure_in_HSE06": {"in_words": "One Lu lies on a 7-fold site of Hf, with 7 O at 2.13 to 2.39 Å. One Sn lies on a 7-fold site of Hf, with 6 O at 2.00 to 2.13 Å. Those two atoms are 3.98 Å apart.", "atoms_as_element_x_y_z_spin": ["Lu -1.42 1.36 0.30 0.01", "Sn 1.42 -1.36 -0.30 -0.01", "O -0.34 -2.29 -0.44 0.00", "O 0.64 0.22 0.68 0.38", "O 0.65 -0.54 -2.05 0.00", "O 2.13 -2.56 1.25 0.00", "O 2.52 -2.78 -1.36 0.00", "O 2.98 -0.13 -1.06 0.00", "O -0.23 2.95 -0.46 0.00", "O -0.67 2.06 2.26 0.00", "O -2.15 -0.15 -1.17 0.00", "O -3.06 2.54 1.33 0.00", "O -2.58 -0.22 1.53 0.00", "O -2.62 2.47 -1.37 0.00", "O 2.65 0.01 1.66 0.57"]}, "spin_on_all_atoms_by_element": {"HSE06": {"Hf": -0.02, "Lu": 0.01, "O": 1.02, "Sn": -0.01}, "DD-PBE0": {"Hf": -0.02, "Lu": 0.01, "O": 1.02, "Sn": -0.01}, "r²SCAN": {"Hf": -0.02, "Lu": 0.01, "O": 1.01, "Sn": -0.01}, "PBEsol": {"Hf": -0.02, "Lu": 0.02, "O": 1.0, "Sn": 0.0}}, "isotopes": {"¹¹⁹Sn": {"I": "1/2", "γ/2π_MHz/T": -15.966, "natural_abundance_percent": 8.59, "tests_on_radicals": {"with s-like spin": {"all_electron_a_in_HSE06_MHz": -4108, "VASP's_error_percent": {"HSE06": -2, "r²SCAN": -3, "PBEsol": 4}}, "with pure p spin": {"all_electron_a_in_HSE06_MHz": -1134, "VASP's_error_percent": {"HSE06": -9, "r²SCAN": -22, "PBEsol": 8}}, "VASP's_error_in_b_in_HSE06_percent": 0}}, "¹⁷⁵Lu": {"I": "7/2", "γ/2π_MHz/T": 4.862, "Q_barn": 3.49, "natural_abundance_percent": 97.41, "tests_on_radicals": {"with pure d spin": "none", "with s-like spin": {"all_electron_a_in_HSE06_MHz": 5765, "VASP's_error_percent": {"HSE06": 9, "r²SCAN": 11, "PBEsol": 10}}, "VASP's_error_in_b_in_HSE06_percent": 13}}, "¹⁷O": {"I": "5/2", "γ/2π_MHz/T": -5.774, "Q_barn": -0.0256, "natural_abundance_percent": 0.038, "tests_on_radicals": {"with s-like spin": {"all_electron_a_in_HSE06_MHz": -275, "VASP's_error_percent": {"HSE06": 3, "r²SCAN": 15, "PBEsol": 6}}, "with pure p spin": {"all_electron_a_in_HSE06_MHz": -58.8, "VASP's_error_percent": {"HSE06": 5, "r²SCAN": 69, "PBEsol": 19}}, "VASP's_error_in_b_in_HSE06_percent": 2}}, "¹⁷⁷Hf": {"I": "7/2", "γ/2π_MHz/T": 1.728, "Q_barn": 3.37, "natural_abundance_percent": 18.6, "tests_on_radicals": {"with pure d spin": "none", "with s-like spin": {"all_electron_a_in_HSE06_MHz": 511, "VASP's_error_percent": {"HSE06": 10, "r²SCAN": 10, "PBEsol": 12}}, "VASP's_error_in_b_in_HSE06_percent": -7}}}, "about_the_shells": "No symmetry was imposed on the runs. The approximate point group has those of the crystal's operations that keep the nearby atoms within 0.07 Å (0.2 Å in a flexible network, if its bonds match), and the main spins and their couplings within 15%, in HSE06 or on a mesh if one was run. Spins and tensors are averaged over it, since the supercell and its k-point often have less symmetry than the defect. Where they split like nuclei by more than that, the group found is too low. A shell is the nuclei of one element that lie about as far from the defect's middle and whose principal values match within about 5% of the largest, by symmetry or by chance. Its values are their mean, and its place, neighbours and axis are those of one of them. Only the defect's own atoms, those with the most spin and the most strongly coupled are given, and none that lies nearly as close to the defect's image in the next cell. The values are for one frozen structure, whose spin can be gathered on fewer atoms than ESR finds. A real centre that hops or tunnels between like distortions shows their average, and one on another of the host's sites may differ.", "approximate_point_group": "C1", "shells": [{"nucleus": "¹¹⁹Sn", "count": 1, "role": "the defect's own", "place_Å": "1.42 -1.36 -0.30", "from_the_nearest_atom_with_the_most_spin_Å": 2.68, "neighbours": "6 O at 2.00 to 2.13 Å", "spin_on_each_atom": {"HSE06": -0.007, "DD-PBE0": -0.007, "r²SCAN": -0.006, "PBEsol": -0.004}, "spin_in_its_sphere_in_HSE06": {"s": -0.003, "p": -0.006, "d": -0.002}, "isotropic_a_MHz": {"HSE06": 110, "DD-PBE0": 105, "r²SCAN": 91.2, "PBEsol": 85.0}, "axial_b_MHz": {"HSE06": 6.72, "DD-PBE0": 6.29, "r²SCAN": 5.09, "PBEsol": 3.32}, "principal_values_in_HSE06_MHz": [124, 105, 102], "axis_of_b_in_HSE06": "0.09 0.64 0.77"}, {"nucleus": "¹⁷⁵Lu", "count": 1, "role": "the defect's own", "place_Å": "-1.42 1.36 0.30", "from_the_nearest_atom_with_the_most_spin_Å": 4.5, "neighbours": "7 O at 2.13 to 2.39 Å", "spin_on_each_atom": {"HSE06": 0.01, "DD-PBE0": 0.01, "r²SCAN": 0.015, "PBEsol": 0.018}, "spin_in_its_sphere_in_HSE06": {"s": 0.001, "p": 0.004, "d": 0.004, "f": 0.003}, "isotropic_a_MHz": {"HSE06": 47.2, "DD-PBE0": 47.6, "r²SCAN": 53.9, "PBEsol": 34.0}, "axial_b_MHz": {"HSE06": 13.8, "DD-PBE0": 14.1, "r²SCAN": 16.2, "PBEsol": 16.4}, "principal_values_in_HSE06_MHz": [74.8, 33.6, 33.1], "axis_of_b_in_HSE06": "0.83 -0.54 0.12"}, {"nucleus": "¹⁷O", "count": 1, "role": "the one with the most spin in HSE06", "place_Å": "2.65 0.01 1.66", "neighbours": "3 Hf at 2.15 to 2.21 Å and 1 O at 2.24 Å", "spin_on_each_atom": {"HSE06": 0.572, "DD-PBE0": 0.563, "r²SCAN": 0.519, "PBEsol": 0.448}, "spin_in_its_sphere_in_HSE06": {"s": 0.011, "p": 0.487}, "isotropic_a_MHz": {"HSE06": -57.4, "DD-PBE0": -54.0, "r²SCAN": -82.3, "PBEsol": -33.5}, "core's_part_of_a_in_HSE06_MHz": 78.7, "axial_b_MHz": {"HSE06": -91.8, "DD-PBE0": -90.5, "r²SCAN": -83.7, "PBEsol": -70.1}, "principal_values_in_HSE06_MHz": [-241, 34.7, 34.1], "axis_of_b_in_HSE06": "0.79 0.18 0.58", "quadrupole_coupling_eQVzz/h_MHz": {"HSE06": -9.46, "DD-PBE0": -9.3, "r²SCAN": -8.26, "PBEsol": -6.64}, "η_in_HSE06": 0.13}, {"nucleus": "¹⁷O", "count": 1, "place_Å": "0.64 0.22 0.68", "from_the_nearest_atom_with_the_most_spin_Å": 2.24, "neighbours": "1 Sn at 2.01 Å, 1 Hf at 2.10 Å, 1 O at 2.24 Å and 1 Lu at 2.39 Å", "spin_on_each_atom": {"HSE06": 0.378, "DD-PBE0": 0.378, "r²SCAN": 0.361, "PBEsol": 0.337}, "spin_in_its_sphere_in_HSE06": {"s": 0.008, "p": 0.324}, "isotropic_a_MHz": {"HSE06": -41.5, "DD-PBE0": -38.8, "r²SCAN": -56.6, "PBEsol": -25.5}, "core's_part_of_a_in_HSE06_MHz": 52.7, "axial_b_MHz": {"HSE06": -61.3, "DD-PBE0": -61.1, "r²SCAN": -58.1, "PBEsol": -51.9}, "principal_values_in_HSE06_MHz": [-164, 20.1, 19.5], "axis_of_b_in_HSE06": "0.93 -0.06 0.35", "quadrupole_coupling_eQVzz/h_MHz": {"HSE06": 6.87, "DD-PBE0": 6.83, "r²SCAN": 6.4, "PBEsol": 6.11}, "η_in_HSE06": 0.83}, {"nucleus": "¹⁷⁷Hf", "count": 1, "place_Å": "0.99 1.00 2.60", "from_the_nearest_atom_with_the_most_spin_Å": 2.15, "neighbours": "7 O at 2.00 to 2.32 Å", "spin_on_each_atom": {"HSE06": -0.015, "DD-PBE0": -0.015, "r²SCAN": -0.013, "PBEsol": -0.009}, "spin_in_its_sphere_in_HSE06": {"s": -0.001, "p": -0.001, "d": -0.015}, "isotropic_a_MHz": {"HSE06": -25.1, "DD-PBE0": -23.9, "r²SCAN": -20.1, "PBEsol": -14.5}, "axial_b_MHz": {"HSE06": 1.11, "DD-PBE0": 1.12, "r²SCAN": 1.23, "PBEsol": 1.53}, "principal_values_in_HSE06_MHz": [-27.0, -25.4, -22.9], "axis_of_b_in_HSE06": "0.36 -0.53 0.77"}, {"nucleus": "¹⁷⁷Hf", "count": 1, "place_Å": "3.64 1.43 0.29", "from_the_nearest_atom_with_the_most_spin_Å": 2.21, "neighbours": "7 O at 2.03 to 2.21 Å", "spin_on_each_atom": {"HSE06": -0.006, "DD-PBE0": -0.005, "r²SCAN": -0.006, "PBEsol": -0.004}, "spin_in_its_sphere_in_HSE06": {"p": -0.001, "d": -0.005}, "isotropic_a_MHz": {"HSE06": -9.87, "DD-PBE0": -9.66, "r²SCAN": -10.1, "PBEsol": -8.46}, "axial_b_MHz": {"HSE06": -0.48, "DD-PBE0": -0.46, "r²SCAN": -0.47, "PBEsol": -0.36}, "principal_values_in_HSE06_MHz": [-10.8, -9.68, -9.1], "axis_of_b_in_HSE06": "0.47 0.70 -0.54"}, {"nucleus": "¹⁷O", "count": 1, "place_Å": "4.91 -0.52 3.20", "from_the_nearest_atom_with_the_most_spin_Å": 2.79, "neighbours": "3 Hf at 2.04 to 2.13 Å", "spin_on_each_atom": {"HSE06": 0.02, "DD-PBE0": 0.02, "r²SCAN": 0.026, "PBEsol": 0.03}, "spin_in_its_sphere_in_HSE06": {"s": 0.001, "p": 0.018}, "isotropic_a_MHz": {"HSE06": -3.11, "DD-PBE0": -2.94, "r²SCAN": -4.18, "PBEsol": -1.61}, "core's_part_of_a_in_HSE06_MHz": 2.89, "axial_b_MHz": {"HSE06": -3.66, "DD-PBE0": -3.76, "r²SCAN": -4.61, "PBEsol": -5.03}, "principal_values_in_HSE06_MHz": [-10.4, 0.61, 0.49], "axis_of_b_in_HSE06": "0.75 -0.42 0.50", "quadrupole_coupling_eQVzz/h_MHz": {"HSE06": 0.79, "DD-PBE0": 0.75, "r²SCAN": 0.6, "PBEsol": 0.61}, "η_in_HSE06": 0.72}, {"nucleus": "¹⁷O", "count": 1, "place_Å": "4.40 2.08 2.18", "from_the_nearest_atom_with_the_most_spin_Å": 2.76, "neighbours": "3 Hf at 2.05 to 2.13 Å", "spin_on_each_atom": {"HSE06": 0.02, "DD-PBE0": 0.021, "r²SCAN": 0.029, "PBEsol": 0.037}, "spin_in_its_sphere_in_HSE06": {"s": 0.001, "p": 0.018}, "isotropic_a_MHz": {"HSE06": -2.81, "DD-PBE0": -2.7, "r²SCAN": -4.42, "PBEsol": -2.22}, "core's_part_of_a_in_HSE06_MHz": 2.94, "axial_b_MHz": {"HSE06": -3.72, "DD-PBE0": -3.86, "r²SCAN": -5.14, "PBEsol": -5.95}, "principal_values_in_HSE06_MHz": [-10.3, 0.93, 0.9], "axis_of_b_in_HSE06": "0.67 0.74 0.05", "quadrupole_coupling_eQVzz/h_MHz": {"HSE06": -0.66, "DD-PBE0": -0.62, "r²SCAN": -0.46, "PBEsol": -0.43}, "η_in_HSE06": 0.93}], "agreement_between_methods": {"about": "Each is against HSE06. The overlap is 1 − Σ|s − s′|/Σ(|s| + |s′|) over all atoms, and is 1 where their spins are the same. The counts and the mean are over the shells above that have a principal value of 5 MHz or more in HSE06, and the mean is of the changes' sizes, in the principal value whose axis lies nearest to that of HSE06's largest. DD-PBE0 has nearly HSE06's share of exact exchange in this host, so their agreement is little test.", "DD-PBE0": {"overlap_of_the_atoms'_spins": 0.99, "shells_with_the_same_sign_of_a": "8 of 8", "same_strongest_shell": true, "mean_change_in_the_largest_principal_value_percent": 2}, "r²SCAN": {"overlap_of_the_atoms'_spins": 0.93, "shells_with_the_same_sign_of_a": "8 of 8", "same_strongest_shell": true, "mean_change_in_the_largest_principal_value_percent": 17}, "PBEsol": {"overlap_of_the_atoms'_spins": 0.84, "shells_with_the_same_sign_of_a": "8 of 8", "same_strongest_shell": true, "mean_change_in_the_largest_principal_value_percent": 24}}, "host_crystal": {"space_group": "P2_1/c", "primitive_cell_Å": ["5.1136 0.0000 -0.0068", "0.0000 5.1816 0.0000", "-0.8647 0.0000 5.2237"], "supercell_matrix": [[-1, 2, -1], [1, 2, 1], [2, -1, -1]], "nearest_image_Å": 12.4}, "run_times": ["a rough start in PBEsol or PBEsol+U, an HSE06 relaxation, and the couplings in HSE06 and then in the three other methods, in VASP (144 atoms): 11,025 s on 16 vCPUs (AMD EPYC)."]}